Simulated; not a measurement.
{"formula": "LaPdPtGe2", "space_group": "P4/nmm", "property": "relaxed structure and formation energy", "method": {"name": "r²SCAN", "program": "dft", "known_error": "On alloys and other crystals with few anions or none in our tests, it missed measured formation enthalpies by 0.05 eV per atom and volumes by 1.5% on average. Its competing phases and elements may have used any of our builds. Put on one zero, their energies agreed within 0.13 meV per atom in nine of ten, but about one magnetic run in fifty ended in another state."}, "notes": ["A learned potential took the relaxation's first steps, and DFT finished it. No distortion of lower symmetry was looked for, except any that an order of spins or orbitals brings, so the crystal may be unstable against one.", "The values with spin–orbit coupling rest on a further run, with no atom moved. All the others leave it out.", "The hull is built from a list of measured and predicted phases of these elements, in the same method. Most of those were relaxed by a learned potential and then loosely by DFT, which in a few left the potential's cell as it was.", "In our tests the cohesive energies of 22 transition metals missed by 0.4 eV per atom on average, and a compound carries its elements' errors in proportion.", "The states at the Fermi level are averaged over about 0.1 eV.", "A label such as Ge1 counts that element's sites, in the structure's order.", "The formation energy is relative to double hcp La, fcc Pd (ferromagnetic in r²SCAN, unlike the real metal; the moments lower that metal by about 10 meV per Pd atom), fcc Pt and diamond Ge.", "Our list of phases has no other structure of this formula, so none was compared."], "values": {"formation_energy_eV_per_atom": -0.992, "energy_above_hull_meV_per_atom": 0, "cohesive_energy_eV_per_atom": 5.29, "band_gap_eV": 0.0, "states_at_fermi_level_per_eV_per_atom": 0.5, "unenhanced_sommerfeld_coefficient_mJ_per_K2_per_mol_of_atoms": 1.18, "density_g_per_cm3": 9.99, "volume_Å3_per_atom": 19.47, "magnetic_order": "none", "formation_energy_with_spin_orbit_eV_per_atom": -0.986, "band_gap_with_spin_orbit_eV": 0.0, "states_at_fermi_level_with_spin_orbit_per_eV_per_atom": 0.5, "dimensions_of_bonding": 3, "is_polar": false, "nearest_neighbours_Å": {"Pt–Ge": 2.5, "Pd–Ge": 2.55, "La–Ge": 3.3}, "neighbours": {"La": "8 Ge (4 at 3.30 and 4 at 3.37 Å), 4 Pt at 3.36 Å and 4 Pd at 3.36 Å [1 more Ge at 3.81 Å]", "Pd": "4 Ge at 2.55 Å, 4 Pd at 3.12 Å and 4 La at 3.36 Å", "Pt": "5 Ge (1 at 2.50 and 4 at 2.52 Å) and 4 La at 3.36 Å", "Ge1": "4 Pt at 2.52 Å, 4 Ge at 3.12 Å and 4 La at 3.30 Å", "Ge2": "1 Pt at 2.50 Å, 4 Pd at 2.55 Å and 4 La at 3.37 Å [1 more La at 3.81 Å]"}, "shortest_distances_of_other_pairs_Å": {"Pt–Pt": 3.96}, "lowest_mixture_of_other_formulas": [{"formula": "La3Pd4Pt2Ge6", "space_group": "P4mm", "share_of_atoms": 0.6, "formation_energy_eV_per_atom": -0.954, "structure_is_from": "the Materials Project"}, {"formula": "La2PdPt3Ge4", "space_group": "P-4m2", "share_of_atoms": 0.4, "formation_energy_eV_per_atom": -1.019, "structure_is_from": "Alexandria"}], "energy_above_that_mixture_meV_per_atom": -11}, "structure": {"origin_choice": 2, "cell": {"a": 4.416, "c": 9.986}, "sites": [["La", "2c", 0.25, 0.25, 0.2543], ["Pd", "2a", 0.75, 0.25, 0], ["Pt", "2c", 0.25, 0.25, 0.6218], ["Ge", "2b", 0.75, 0.25, 0.5], ["Ge", "2c", 0.25, 0.25, 0.8725]], "relaxed_in": "r²SCAN", "before_relaxation": {"source": "a calculated one from the Open Quantum Materials Database", "space_group": "P2_1/m", "cell": {"a": 4.444, "b": 4.442, "c": 10.028, "beta": 90.33}, "sites": [["La", "2e", 0.2469, 0.25, 0.2543], ["Pd", "2e", 0.7632, 0.25, 0.0001], ["Pt", "2e", 0.2523, 0.25, 0.6239], ["Ge", "2e", 0.2599, 0.25, 0.8731], ["Ge", "2e", 0.7506, 0.25, 0.5]]}}, "notes_on_the_results": {"notes": ["The crystal's relaxation began in space group P2_1/m with 10 atoms in the primitive cell, and ended within 0.03 Å of the higher symmetry of space group P4/nmm.", "The relaxed crystal is itself among the listed phases, one from OQMD.", "No lower state came from starting with parallel or opposed spins."]}, "run_times": {"relaxation_and_ground_state": ["The learned potential PET-MAD, first guess at the structure, which DFT may not use (10 atoms): 12 s on 4 vCPUs (AMD EPYC).", "r²SCAN single point, 6 runs: from 14 s (10 atoms, 168 k-points, light settings) to 54 s (20 atoms, 80 k-points, spin-polarised, light settings) on 4 vCPUs (AMD EPYC), summing to 2.5 min.", "r²SCAN single point, 5 runs (spin-polarised, light settings): from 9 s (10 atoms, 168 k-points) to 33 s (20 atoms, 96 k-points) on 16 vCPUs (AMD EPYC), summing to 85 s.", "r²SCAN relaxation, 2 runs (10 atoms): 21 s (196 k-points, 6 steps) and 21 s (486 k-points, 3 steps) on 16 vCPUs (AMD EPYC).", "r²SCAN single point with band energies (10 atoms, 252 k-points, bands at 342 k-points): 13 s on 16 vCPUs (AMD EPYC).", "r²SCAN single point with density of states (10 atoms, 96 k-points, 768-point k-mesh for the density of states): 15 s on 16 vCPUs (AMD EPYC).", "r²SCAN+SOC single point with density of states (10 atoms, 96 k-points, 768-point k-mesh for the density of states): 42 s on 16 vCPUs (AMD EPYC).", "Together these used 63 vCPU-minutes."]}}